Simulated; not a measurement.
{"series": "Al in place of Co at the interfaces of CoSi2 (fluorite)", "what_changes": "the other material or the faces that meet", "about": "These values are gathered from the members' own records, and the series may have further members that aren't given here. A pair of members is compared in the methods that have both. The methods disagree on it if two put it in opposite orders, each by more than any stated margin, and it's otherwise too close to tell if one is within that margin. Signs are counted likewise. A percentage is null where the mean size is within the margin. Agreement between methods doesn't show that they're right.", "quantities": [{"quantity": "segregation energy, in eV: the guest's lowest form at the interface less its lowest in the bulk, so negative where it's bound"}, {"quantity": "change in the ideal work of separation, in eV for each guest, when the interface is parted into two free faces, with the guest on the face of the wire", "methods_and_checks": [{"for": ["coincidence interface of Si-terminated CoSi2(111) with two sheets of graphene"], "about": "r²SCAN+rVV10 relaxations, from a learned potential's search, with the other methods as single points on those structures, scaled to their own lattices. They're at 0 K, with one guest in a small periodic cell. A guest is kept to its named sort of site, in the bulk too, though it may prefer another. In our tests on 6 cases at interfaces, twice the area moved the lowest segregation energy by 0.04 eV on average (8% of the mean size, and at most 0.11 eV), and the change in the work of separation by 0.07 eV on average (8% of the mean size, and at most 0.18 eV). Harder searches on other potentials found a form over 0.05 eV lower, in the bulk or at the interface, in none of 20 random cases, and on the faces in 4 of 20. None of those tests had a compound wire or SiO2. This sort missed its lab check, of the sign of a guest's effect on adhesion. With the guest in the lowest form that counted on either face, r²SCAN (in some cases r²SCAN+rVV10) had the right sign in 12 of 13 cases where it lowers a measured adhesion, and in 6 of 11 where it raises one (3 of 11 before we found values on oxides' faces unsound, and stopped counting them). With the guest kept on the wire's face those were 9 of 13 and 9 of 11. Most of the measurements are loose, and a bare face can be far more reactive than a real one."}, {"for": ["coincidence interface of Si-terminated CoSi2(111) with Si-terminated 3C-SiC(111)", "coincidence interface of Si-terminated CoSi2(111) with β-Si3N4(0001)", "coincidence interface of Si-terminated CoSi2(111) with N-terminated WC-type TaN(0001)", "coincidence interface of Si-terminated CoSi2(111) with Ru(0001)", "coincidence interface of Si-terminated CoSi2(111) with Ta-terminated WC-type TaN(0001)", "coincidence interface of Si-terminated CoSi2(111) with bcc Ta(110)", "coincidence interface of Si-terminated CoSi2(111) with Ti(0001)"], "about": "r²SCAN relaxations, from a learned potential's search, with the other methods as single points on those structures, scaled to their own lattices. They're at 0 K, with one guest in a small periodic cell. A guest is kept to its named sort of site, in the bulk too, though it may prefer another. In our tests on 6 cases at interfaces, twice the area moved the lowest segregation energy by 0.04 eV on average (8% of the mean size, and at most 0.11 eV), and the change in the work of separation by 0.07 eV on average (8% of the mean size, and at most 0.18 eV). Harder searches on other potentials found a form over 0.05 eV lower, in the bulk or at the interface, in none of 20 random cases, and on the faces in 4 of 20. None of those tests had a compound wire or SiO2. This sort missed its lab check, of the sign of a guest's effect on adhesion. With the guest in the lowest form that counted on either face, r²SCAN (in some cases r²SCAN+rVV10) had the right sign in 12 of 13 cases where it lowers a measured adhesion, and in 6 of 11 where it raises one (3 of 11 before we found values on oxides' faces unsound, and stopped counting them). With the guest kept on the wire's face those were 9 of 13 and 9 of 11. Most of the measurements are loose, and a bare face can be far more reactive than a real one."}], "members": [{"member": "coincidence interface of Si-terminated CoSi2(111) with two sheets of graphene", "r²SCAN+rVV10": -0.04, "rev-vdW-DF2": 0.0, "RPBE+D4": 0.08}, {"member": "coincidence interface of Si-terminated CoSi2(111) with Si-terminated 3C-SiC(111)", "note": "In r²SCAN, PBEsol and RPBE, on the faces, the cell without the guest is magnetic, and the guest can change its moments. ", "r²SCAN": -1.11, "PBEsol": -0.97, "RPBE": -0.83}, {"member": "coincidence interface of Si-terminated CoSi2(111) with β-Si3N4(0001)", "note": "This cell is only 7.5 Å wide, so its energies depend on the coverage. So its faces are metastable, and the value of a guest that disturbs them is unsure by up to about 0.8 eV. ", "r²SCAN": -0.43, "PBEsol": -0.42, "RPBE": -0.37}, {"member": "coincidence interface of Si-terminated CoSi2(111) with N-terminated WC-type TaN(0001)", "note": "The clean CoSi2 parts more easily within itself, so this isn't where the joint would break, and its own atoms may also gain by staying on the other face. So its faces are metastable, and the value of a guest that disturbs them is unsure by up to about 1.6 eV.", "r²SCAN": 0.47, "PBEsol": 0.52, "RPBE": 0.56}, {"member": "coincidence interface of Si-terminated CoSi2(111) with Ru(0001)", "note": "The clean CoSi2 parts more easily within itself, so this isn't where the joint would break, and its own atoms may also gain by staying on the other face.", "r²SCAN": 0.07, "PBEsol": 0.21, "RPBE": 0.25}, {"member": "coincidence interface of Si-terminated CoSi2(111) with Ta-terminated WC-type TaN(0001)", "note": "The clean CoSi2 parts more easily within itself, so this isn't where the joint would break, and its own atoms may also gain by staying on the other face.", "r²SCAN": -0.74, "PBEsol": -0.59, "RPBE": -0.46}, {"member": "coincidence interface of Si-terminated CoSi2(111) with bcc Ta(110)", "note": "The clean CoSi2 parts more easily within itself, so this isn't where the joint would break, and its own atoms may also gain by staying on the other face.", "r²SCAN": -1.09, "PBEsol": -0.89, "RPBE": -0.83}, {"member": "coincidence interface of Si-terminated CoSi2(111) with Ti(0001)", "note": "In r²SCAN, at the interface, the cell without the guest is magnetic, which may be an artefact. In r²SCAN, PBEsol and RPBE, on the faces, the cell without the guest is magnetic, and the guest can change its moments. The clean CoSi2 parts more easily within itself, so this isn't where the joint would break, and its own atoms may also gain by staying on the other face. In its form on the Ti the guest has taken the site of a Ti atom and pushed others inwards, so it lies well below an adatom.", "r²SCAN": -1.32, "PBEsol": -1.08, "RPBE": -1.05}], "agreement": {"margin": 0.05, "all methods": {"on_each_member's_sign": {"agree": 7, "disagree": 0, "too_close_to_tell": 1}, "on_each_pair's_order": {"agree": 20, "disagree": 0, "too_close_to_tell": 1}}, "PBEsol against r²SCAN": {"on_each_member's_sign": {"agree": 7, "disagree": 0}, "on_each_pair's_order": {"agree": 20, "disagree": 0, "too_close_to_tell": 1}, "mean_difference": 0.133, "mean_absolute_difference_as_percent_of_the_mean_size": 17.8, "mean_absolute_difference_in_changes_between_members_as_percent_of_their_mean_size": 11.9}, "RPBE against r²SCAN": {"on_each_member's_sign": {"agree": 7, "disagree": 0}, "on_each_pair's_order": {"agree": 20, "disagree": 0, "too_close_to_tell": 1}, "mean_difference": 0.203, "mean_absolute_difference_as_percent_of_the_mean_size": 27.2, "mean_absolute_difference_in_changes_between_members_as_percent_of_their_mean_size": 13.5}}}, {"quantity": "change in the ideal work of separation, in eV for each guest, when the interface is parted into two free faces, with the guest on the face of the other material", "methods_and_checks": ["r²SCAN relaxations, from a learned potential's search, with the other methods as single points on those structures, scaled to their own lattices. They're at 0 K, with one guest in a small periodic cell. A guest is kept to its named sort of site, in the bulk too, though it may prefer another. In our tests on 6 cases at interfaces, twice the area moved the lowest segregation energy by 0.04 eV on average (8% of the mean size, and at most 0.11 eV), and the change in the work of separation by 0.07 eV on average (8% of the mean size, and at most 0.18 eV). Harder searches on other potentials found a form over 0.05 eV lower, in the bulk or at the interface, in none of 20 random cases, and on the faces in 4 of 20. None of those tests had a compound wire or SiO2. This sort missed its lab check, of the sign of a guest's effect on adhesion. With the guest in the lowest form that counted on either face, r²SCAN (in some cases r²SCAN+rVV10) had the right sign in 12 of 13 cases where it lowers a measured adhesion, and in 6 of 11 where it raises one (3 of 11 before we found values on oxides' faces unsound, and stopped counting them). With the guest kept on the wire's face those were 9 of 13 and 9 of 11. Most of the measurements are loose, and a bare face can be far more reactive than a real one."], "members": [{"member": "coincidence interface of Si-terminated CoSi2(111) with Si-terminated 3C-SiC(111)", "note": "In r²SCAN, PBEsol and RPBE, on the faces, the cell without the guest is magnetic, and the guest can change its moments. ", "r²SCAN": -1.31, "PBEsol": -1.47, "RPBE": -1.27}, {"member": "coincidence interface of Si-terminated CoSi2(111) with N-terminated WC-type TaN(0001)", "note": "The clean CoSi2 parts more easily within itself, so this isn't where the joint would break, and its own atoms may also gain by staying on the other face. So its faces are metastable, and the value of a guest that disturbs them is unsure by up to about 1.6 eV.", "r²SCAN": -0.98, "PBEsol": -0.83, "RPBE": -0.44}, {"member": "coincidence interface of Si-terminated CoSi2(111) with Ru(0001)", "note": "The clean CoSi2 parts more easily within itself, so this isn't where the joint would break, and its own atoms may also gain by staying on the other face.", "r²SCAN": 0.26, "PBEsol": 0.36, "RPBE": 0.48}, {"member": "coincidence interface of Si-terminated CoSi2(111) with Ta-terminated WC-type TaN(0001)", "note": "The clean CoSi2 parts more easily within itself, so this isn't where the joint would break, and its own atoms may also gain by staying on the other face.", "r²SCAN": -0.06, "PBEsol": 0.31, "RPBE": 0.2}, {"member": "coincidence interface of Si-terminated CoSi2(111) with bcc Ta(110)", "note": "The clean CoSi2 parts more easily within itself, so this isn't where the joint would break, and its own atoms may also gain by staying on the other face.", "r²SCAN": -0.26, "PBEsol": 0.06, "RPBE": -0.02}, {"member": "coincidence interface of Si-terminated CoSi2(111) with Ti(0001)", "note": "In r²SCAN, at the interface, the cell without the guest is magnetic, which may be an artefact. In r²SCAN, PBEsol and RPBE, on the faces, the cell without the guest is magnetic, and the guest can change its moments. The clean CoSi2 parts more easily within itself, so this isn't where the joint would break, and its own atoms may also gain by staying on the other face. In its form on the Ti the guest has taken the site of a Ti atom and pushed others inwards, so it lies well below an adatom.", "r²SCAN": -1.61, "PBEsol": -1.47, "RPBE": -1.17}], "agreement": {"margin": 0.05, "all methods": {"on_each_member's_sign": {"agree": 4, "disagree": 2}, "on_each_pair's_order": {"agree": 13, "disagree": 1, "too_close_to_tell": 1}}, "PBEsol against r²SCAN": {"on_each_member's_sign": {"agree": 4, "disagree": 2}, "on_each_pair's_order": {"agree": 13, "disagree": 0, "too_close_to_tell": 2}, "mean_difference": 0.153, "mean_absolute_difference_as_percent_of_the_mean_size": 27.7, "mean_absolute_difference_in_changes_between_members_as_percent_of_their_mean_size": 24.0}, "RPBE against r²SCAN": {"on_each_member's_sign": {"agree": 4, "disagree": 1, "too_close_to_tell": 1}, "on_each_pair's_order": {"agree": 14, "disagree": 1}, "mean_difference": 0.29, "mean_absolute_difference_as_percent_of_the_mean_size": 38.8, "mean_absolute_difference_in_changes_between_members_as_percent_of_their_mean_size": 23.0}}}]}